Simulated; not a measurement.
{"formula": "Zr3Ga", "space_group": "I4/mmm", "property": "plasma frequency and Fermi velocity", "method": {"name": "r²SCAN", "program": "The DFT code and BoltzTraP2 26.3.1", "known_error": "In our tests on 28 metals, its plasma frequencies missed the measured ones by 13% in the median and were mostly too high, most of all in the magnets Fe and FeSn, at 1.7 and 2.6 times the measured."}, "notes": ["BoltzTraP2 interpolated the bands from 556 irreducible k-points. The sums over the Fermi surface are at 300 K, without spin–orbit coupling. The plasma frequency is Drude's, unscreened. All electrons are taken to have one mean free path λ, which isn't calculated. Correlations that make electrons heavier are left out."], "caution": "The crystal's structure or ground state is in some doubt; see the notes after the results.", "structure": {"cell": {"a": 4.242, "c": 9.242}, "sites": [["Zr", "2a", 0, 0, 0], ["Zr", "4d", 0, 0.5, 0.25], ["Ga", "2b", 0, 0, 0.5]], "relaxed_in": "r²SCAN", "starting_structure": "a calculated one from the Alexandria database"}, "values": {"plasma_frequency_eV": 3.87, "rms_fermi_velocity_1e5_m_per_s": 3.79, "resistivity_times_mean_free_path_1e-16_ohm_m2": 13.5, "lowest_plasma_frequency_eV": 2.62, "highest_plasma_frequency_eV": 4.36, "resistivity_times_mean_free_path_along_best_axis_1e-16_ohm_m2": 11.0, "resistivity_times_mean_free_path_along_worst_axis_1e-16_ohm_m2": 25.1}, "ground_state": {"method": "r²SCAN", "program": "dft", "energy_above_hull_meV_per_atom": 80, "magnetic_order": "none"}, "notes_on_the_results": {"notes": ["The plasma frequency is 4.36 eV in the ab plane and 2.62 along c, with a root mean square of 3.87. On their own k-mesh, these sums have 0.83 states per eV and atom at the Fermi level.", "The resistivity times λ is 11.0 × 10⁻¹⁶ Ω m² in the ab plane and 25.1 along c, with a harmonic mean of 13.5.", "The remaining notes are on the crystal's structure and ground state.", "Another structure of this formula, one from the Materials Project in space group Pm-3m, lies 34 meV per atom below the crystal."]}, "run_times": {"this_property": ["r²SCAN single point with band energies, 5 runs (4 atoms, 600 k-points): from 9 s (bands at 89 k-points) to 27 s (bands at 556 k-points) on 4 vCPUs, summing to 78 s.", "BoltzTraP2, band interpolation and Boltzmann transport, 3 runs (4 atoms): from 3 s (4 bands, 89 irreducible k-points) to 4 s (5 bands, 556 irreducible k-points) on 4 vCPUs (AMD EPYC), summing to 11 s.", "Together these used 5.9 vCPU-minutes."]}}